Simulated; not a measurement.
{"formula": "Ag5Ga4", "space_group": "I4/mmm", "property": "electric field gradients and quadrupole couplings", "method": {"name": "r²SCAN", "program": "dft", "known_error": "In our tests on 74 crystals, 83 quadrupole couplings of various elements lay typically 10% from the measured ones, and within 25% four times in five, though small ones can be far off."}, "caution": "Some of these results are doubtful; see the notes after them.", "structure": {"cell": {"a": 10.14, "c": 3.038}, "sites": [["Ag", "2a", 0, 0, 0], ["Ag", "8h", 0.3343, 0.3343, 0], ["Ga", "8i", 0.3313, 0, 0]], "relaxed_in": "r²SCAN", "starting_structure": "a calculated one from the Alexandria database"}, "values": {"sites": null}, "ground_state": {"method": "r²SCAN", "program": "dft", "energy_above_hull_meV_per_atom": 101, "magnetic_order": "none"}, "notes_on_the_results": {"notes": ["The gradients are for atoms at rest. Vzz is the tensor's principal value of largest size, in 10²¹ V/m², and η its asymmetry. C_Q is the size of eQVzz/h, for ⁶⁹Ga, which has spin 3/2 and Q = +171 mb (Stone, IAEA, INDC(NDS)-0833, 2021). A site's number counts its element's sites in the structure's order. None is given as a value, since a gradient at Ga didn't settle.", "The gradient at Ga didn't settle, since its Vzz of about −0.61 changes by 0.33 on a coarser mesh of k-points.", "Vzz at other sites: Ag1 −4.30, Ag2 +4.06.", "At another element's site that isn't called unsure, a coarser mesh of k-points may change the gradient by up to a quarter, or by 0.04 × 10²¹ V/m² where it is small.", "The remaining notes are on the crystal's structure and ground state.", "Another structure of this formula, one from Alexandria in space group C2/m, lies 39 meV per atom below the crystal."]}, "run_times": {"this_property": ["r²SCAN single point with electric field gradients, 2 runs (9 atoms): 11 s (1,536 k-points) and 14 s (2,560 k-points) on 16 vCPUs (Intel Xeon)."]}}